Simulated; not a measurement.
{"formula": "Sc2Pd3Ge2", "space_group": "C2/m", "property": "orbital make-up of the electronic states", "method": {"name": "r²SCAN, with Löwdin's projections of the states", "program": "our DFT code", "known_error": "In our tests on 61 crystals, our DFT code and VASP agreed within 0.05 eV on a centre and 1 point on a share nine times in ten, but another choice of orbitals often changes a share by 10 to 60% of itself, and typically moves a centre by 0.1 eV, or by 0.3 for an early metal's d and 0.7 for a metal's p."}, "notes": ["Our DFT code projects the states on free atoms' orbitals, made orthogonal by Löwdin's method, and our own script averages over energy, so counts and shares are approximate.", "A shell's centre is the mean energy of the middle 80% of its filled states, over all its element's atoms, and its marks are the means around their 10% and 90% points. Its count includes its share of the bonds, so a formally empty shell has one too.", "Energies are from the Fermi level, and states are counted down to −12 eV, or −17 for Sc 3d, Ge 4s and Ge 4p. A shell may have gaps between its marks, so its centre is a mean and needn't be a level. Weight in a distant band can pull a mark far out, and the centre too.", "Densities of states are of both spins, and are converged to about 5%, except beside narrow peaks and in dips. Those at the Fermi level are averaged over about 0.1 eV, so beside a steep edge they take in its tail.", "The rest of the states lies in shells that aren't named, such as most elements' outer s, or in no orbital, as between the atoms. Most metals' empty p shells aren't projected on, so their neighbours' counts and shares take in part of that weight.", "The d shell of Sc is wide enough to take in part of the neighbours' states, so its weight in the filled states and at the Fermi level can be too high."], "values": {"filled_shells": {"Sc 3d": {"electrons_per_atom": 1.7, "centre_eV": -2.41, "lower_mark_eV": -6.0, "upper_mark_eV": -0.4}, "Pd 4d": {"electrons_per_atom": 9.3, "centre_eV": -3.48, "lower_mark_eV": -5.0, "upper_mark_eV": -1.8}, "Ge 4s": {"electrons_per_atom": 1.4, "centre_eV": -9.32, "lower_mark_eV": -11.1, "upper_mark_eV": -3.7}, "Ge 4p": {"electrons_per_atom": 3.1, "centre_eV": -3.48, "lower_mark_eV": -6.4, "upper_mark_eV": -0.8}}, "states_at_the_fermi_level_per_eV_per_atom": 0.38, "mean_states_per_eV_per_atom_in_ranges_from_the_fermi_level": {"−1.5 to 0 eV": 0.48, "−0.3 to 0 eV": 0.28, "0 to 0.3 eV": 0.41, "0 to 1.5 eV": 0.57}, "shares_at_the_fermi_level_percent": {"Sc 3d": 45, "Pd 4d": 18, "Ge 4p": 13, "Ge 4s": 3, "the rest": 21}, "states_at_the_fermi_level_per_eV_per_atom_of_its_element": {"Sc 3d": 0.6, "Pd 4d": 0.16, "Ge 4s": 0.038, "Ge 4p": 0.18}}, "structure": {"cell": {"a": 9.786, "b": 4.026, "c": 6.11, "beta": 99.41}, "sites": [["Sc", "4i", 0.3843, 0, 0.6964], ["Pd", "2a", 0, 0, 0], ["Pd", "4i", 0.3095, 0, 0.1378], ["Ge", "4i", 0.1027, 0, 0.6472]], "relaxed_in": "r²SCAN", "starting_structure": "a calculated one from the Alexandria database"}, "ground_state": {"method": "r²SCAN", "program": "our DFT code", "energy_above_hull_meV_per_atom": 89, "magnetic_order": "none"}, "notes_on_the_results": {"notes": ["Within 1.5 eV of the Fermi level the density of states, per eV and atom and averaged over about 0.1 eV, is highest (0.80) at −0.55 eV. It stays above half of that from −0.78 to −0.38 eV. Within 1.5 eV of the Fermi level it is lowest (0.25) at −0.25 eV."]}, "run_times": {"this_property": ["Our DFT code, r²SCAN single point with density of states (7 atoms, 600 k-points, 3,564-point k-mesh for the density of states): 58 s on 16 vCPUs (Intel Xeon)."]}}